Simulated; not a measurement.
{"formula": "C6H6N4O3Pb", "space_group": "P-1", "property": "Seebeck coefficient against doping and temperature", "of": {"carriers": "holes"}, "method": {"name": "Boltzmann equation at a constant relaxation time, on r²SCAN's bands with spin–orbit coupling and without rVV10", "program": "The DFT code and BoltzTraP2 26.3.1", "known_error": "In our only tests with gaps over 1 eV in r²SCAN, on three oxides and TiCoSb, whose gaps reach 2.2 eV, it fell short of all 14 measured coefficients, typically by a third. Our checks add no k-points between the lines that a note describes, so a value can occasionally be off by several times what they show, above all where many bands cross near an edge, as in a supercell."}, "notes": ["Each mass is that of one parabolic band with as many holes and the same conductivity or Seebeck coefficient.", "The values without an axis are for grains of all orientations side by side. In so low a symmetry the axes are the conductivity's principal ones, which are found anew at each doping and temperature.", "While one sign of carrier conducts, the coefficient depends on how the relaxation time changes with energy, and not on its length. The second set of values has scattering in proportion to the density of states, which in doped crystals missed measurements by more, nearly always falling short, and sometimes had the wrong sign.", "The highest power factor is sought among the dopings of 10¹⁷ to 10²¹ per cm³ that give the coefficient the carriers' own sign, and leave the Fermi level within 0.5 eV of the gap.", "Doping only moves the Fermi level in the static crystal's bands, which is crude at 10²¹ per cm³. Phonon drag and polarons are left out, and whether the crystal can be so doped or so heated isn't calculated.", "The remaining notes are on the crystal's structure and ground state.", "r²SCAN makes azides too stable beside N₂. So an azide can seem stable though the real one would release energy by giving off N₂.", "The gap in r²SCAN+rVV10 is typically 20 to 30% too narrow, by our tests."], "structure": {"cell": {"a": 6.864, "b": 7.92, "c": 8.559, "alpha": 87.19, "beta": 70.17, "gamma": 69.75}, "sites": [["Pb", "2i", 0.0627, 0.4114, 0.2236], ["C", "2i", 0.1636, 0.9075, 0.6363], ["C", "2i", 0.1626, 0.2216, 0.6051], ["C", "2i", 0.2291, 0.0339, 0.5339], ["C", "2i", 0.3257, 0.6893, 0.4183], ["C", "2i", 0.3478, 0.9822, 0.3655], ["C", "2i", 0.3972, 0.807, 0.3069], ["O", "2i", 0.0701, 0.2532, 0.7622], ["O", "2i", 0.1926, 0.343, 0.51], ["O", "2i", 0.2069, 0.1053, 0.017], ["N", "2i", 0.2088, 0.7389, 0.58], ["N", "2i", 0.21, 0.5351, 0.9174], ["N", "2i", 0.3157, 0.6284, 0.9093], ["N", "2i", 0.4226, 0.7165, 0.9025], ["H", "2i", 0.0662, 0.9442, 0.7672], ["H", "2i", 0.1612, 0.1453, 0.9207], ["H", "2i", 0.2842, 0.9754, -0.0049], ["H", "2i", 0.3615, 0.5504, 0.379], ["H", "2i", 0.4036, 0.0774, 0.283], ["H", "2i", 0.4917, 0.7609, 0.1775]], "relaxed_in": "r²SCAN+rVV10", "starting_structure": "a measured one from the Crystallography Open Database"}, "values": {"net_doping_per_cm3": [1e+18, 1e+19, 1e+20, 1e+21], "seebeck_coefficient_microvolt_per_K": {"300 K": [698, 500, 303, 114], "600 K": [752, 554, 355, 156], "900 K": [780, 582, 383, 183]}, "seebeck_coefficient_with_scattering_by_density_of_states_microvolt_per_K": {"300 K": [657, 459, 264, 98], "600 K": [743, 544, 347, 158], "900 K": [784, 585, 387, 193]}, "seebeck_coefficient_by_axis_microvolt_per_K": {"best conducting": {"300 K": [721, 523, 325, 129], "600 K": [755, 556, 357, 152], "900 K": [774, 575, 376, 175]}, "second": {"300 K": [669, 470, 272, 82], "600 K": [740, 542, 344, 152], "900 K": [781, 583, 384, 188]}, "third": {"300 K": [694, 496, 299, 111], "600 K": [764, 566, 368, 174], "900 K": [796, 598, 399, 199]}}, "conductivity_over_relaxation_time_1e18_per_ohm_m_s": {"300 K": [0.0062, 0.062, 0.61, 5.0], "600 K": [0.0043, 0.043, 0.42, 3.7], "900 K": [0.0033, 0.033, 0.33, 3.0]}, "conductivity_over_relaxation_time_by_axis_1e18_per_ohm_m_s": {"best conducting": {"300 K": [0.009, 0.09, 0.9, 8.5], "600 K": [0.0069, 0.069, 0.69, 6.2], "900 K": [0.0053, 0.053, 0.53, 4.7]}, "second": {"300 K": [0.0064, 0.064, 0.61, 4.0], "600 K": [0.0037, 0.037, 0.36, 2.9], "900 K": [0.0028, 0.028, 0.27, 2.4]}, "third": {"300 K": [0.0032, 0.032, 0.31, 2.5], "600 K": [0.0022, 0.022, 0.22, 2.0], "900 K": [0.0019, 0.019, 0.18, 1.7]}}, "fermi_level_below_the_valence_band_top_eV": {"300 K": [-0.15, -0.09, -0.03, 0.05], "600 K": [-0.36, -0.24, -0.12, 0.01], "900 K": [-0.58, -0.4, -0.22, -0.03]}, "conductivity_mass_in_electron_masses": {"300 K": [4.5, 4.6, 4.7, 5.6], "600 K": [6.6, 6.6, 6.7, 7.7], "900 K": [8.5, 8.5, 8.6, 9.5]}, "seebeck_mass_in_electron_masses": {"300 K": [4.9, 4.9, 4.8, 4.2], "600 K": [3.7, 3.7, 3.7, 3.2], "900 K": [3.1, 3.1, 3.0, 2.8]}, "highest_power_factor_over_relaxation_time_1e10_W_per_m_K2_s": {"300 K": 8.0, "600 K": 9.4, "900 K": 10}, "doping_at_that_power_factor_per_cm3": {"300 K": 4e+20, "600 K": 7e+20, "900 K": 9e+20}, "seebeck_coefficient_at_that_power_factor_microvolt_per_K": {"300 K": 178, "600 K": 193, "900 K": 193}, "gap_of_these_bands_eV": 2.73}, "ground_state": {"method": "r²SCAN+rVV10", "program": "dft", "energy_above_hull_meV_per_atom": 235, "magnetic_order": "none"}, "notes_on_the_results": {"notes": ["The bands have a gap of 2.73 eV, against a gap of 2.75 eV without spin–orbit coupling.", "Within 0.3 eV of their top, the valence bands have maxima at the zone-boundary point k = (0, 0.5, 0) (one valley) and at a point near k = (0.1, 0.52, −0.19) (2 valleys, 0.13 eV lower). Here k is in the reciprocal axes of the conventional cell. Valleys with a barrier of under 15 meV between them count as one. Where two bands cross, the interpolation can make the crossing look like a valley.", "The sums count the calculated bands' states within 1.2 eV of the band edges, with BoltzTraP2's limit on the Fermi function's argument (fd._FD_XMAX) set to 60. For the second set, our script finds the mean squared velocity at each energy in bins of 0.005 meV, on up to eight randomly shifted k-meshes.", "BoltzTraP2 interpolated the bands from 331 k-points that symmetry leaves distinct, and misses further points near the edges by about 1 meV. The crystal's lattice planes lie up to 8.0 Å apart, so each k-point near a band edge was put on a line of 16 across the zone, at right angles to those planes. As a check, the sums were repeated with lines of half as many, and with a Fourier series that is smoother from one line to the next, each time with other random shifts. That changes the given tables of Seebeck coefficients and conductivities by 1% or less, with a coefficient's size taken as at least 86 μV/K and at most 500."]}, "run_times": {"this_property": ["r²SCAN single point, 2 runs (40 atoms): 8 s (36 k-points) and 19 s (120 k-points) on 16 vCPUs (AMD EPYC).", "r²SCAN single point with band energies, 3 runs (40 atoms, 36 k-points): from 12 s (bands at 30 k-points) to 21 s (bands at 67 k-points) on 16 vCPUs (AMD EPYC), summing to 54 s.", "r²SCAN+SOC single point with band energies, 2 runs (40 atoms, 36 k-points): 92 s (bands at 54 k-points) and 1.8 min (bands at 61 k-points) on 16 vCPUs (Intel Xeon).", "r²SCAN+SOC single point with band energies, 2 runs (40 atoms, 36 k-points, bands at 131 k-points): 3.1 to 3.3 min each on 16 vCPUs (Intel Xeon).", "BoltzTraP2, band interpolation and Boltzmann transport, 3 runs (40 atoms, 12 bands): from 9 s (167 irreducible k-points) to 15 s (331 irreducible k-points) on 4 vCPUs (AMD EPYC), summing to 35 s.", "BoltzTraP2, band interpolation and search for valleys (40 atoms, 12 bands, 75 irreducible k-points): 2 s on 4 vCPUs (Intel Xeon).", "Together these used 3.0 vCPU-hours."]}}